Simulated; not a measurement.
{"formula": "CuIBr3", "space_group": "P-1", "property": "electric field gradients and quadrupole couplings", "method": {"name": "r²SCAN+rVV10", "program": "dft", "known_error": "In our tests on 74 crystals, none a known magnet or with a U, 83 quadrupole couplings lay typically 10% from the measured ones, but small ones can be far off, and in four salts with nearly degenerate d orbitals Fe's Mössbauer splittings were mostly 1.6 to 3 times too large."}, "notes": ["The gradients are for atoms at rest. Vzz is the tensor's principal value of largest size. A coupling is the size of eQVzz/h, for the isotope's tabulated quadrupole moment Q (Stone, IAEA, INDC(NDS)-0833, 2021). A site's number counts its element's sites in the structure's order.", "Spin–orbit coupling is left out, which can move the gradients at and beside I. In our tests it moved some heavy elements' by next to nothing, and Bi's in Bi₂Se₃ by over half.", "The gradients are those of the magnetic state, whose order, uneven filling of the orbitals or slight distortion can give a site a gradient or an asymmetry that the structure's symmetry forbids. Where it makes a site's atoms differ, the largest is given. An NQR line leaves out the hyperfine field of that order, which would split it.", "The remaining notes are on the crystal's structure and ground state.", "Without a U, the gap in r²SCAN+rVV10 of a compound with moments on an open d shell can be several times too narrow.", "r²SCAN+rVV10 can choose the wrong magnetic order, or give one to a crystal that really has none."], "structure": {"cell": {"a": 6.863, "b": 6.754, "c": 7.25, "alpha": 88.33, "beta": 100.15, "gamma": 103.16}, "sites": [["Cu", "2i", 0.2477, 0.497, 0.4903], ["I", "2i", 0.3216, 0.0761, 1.0245], ["Br", "2i", 0.059, 0.7535, 0.4911], ["Br", "2i", 0.1888, 0.403, 0.0358], ["Br", "2i", 0.4523, 0.2531, 0.5457]], "relaxed_in": "r²SCAN+rVV10", "starting_structure": "a calculated one from the Alexandria database"}, "values": {"sites": {"Cu": {"Vzz_1e21_V_per_m2": -7.21, "asymmetry": 0.13, "Vzz_axis": "at 85° to its shortest bond (to Br)", "isotope": "63Cu", "quadrupole_coupling_size_MHz": 38.3, "highest_NQR_line_MHz": 19.2}, "I": {"Vzz_1e21_V_per_m2": 141, "asymmetry": 0.39, "isotope": "127I", "quadrupole_coupling_size_MHz": 2353, "highest_NQR_line_MHz": 686}, "Br1": {"Vzz_1e21_V_per_m2": -27.6, "asymmetry": 0.39, "isotope": "79Br", "quadrupole_coupling_size_MHz": 206, "highest_NQR_line_MHz": 106}, "Br2": {"Vzz_1e21_V_per_m2": 75.0, "asymmetry": 0.07, "isotope": "79Br", "quadrupole_coupling_size_MHz": 560, "highest_NQR_line_MHz": 280}, "Br3": {"Vzz_1e21_V_per_m2": -28.8, "asymmetry": 0.26, "isotope": "79Br", "quadrupole_coupling_size_MHz": 215, "highest_NQR_line_MHz": 109}}}, "ground_state": {"method": "r²SCAN+rVV10", "program": "dft", "energy_above_hull_meV_per_atom": 70, "magnetic_order": "antiferromagnetic"}, "notes_on_the_results": {"notes": ["By Löwdin's projections, Cu's d orbitals hold 9.52 electrons, and dxy + dx²−y² − (dxz + dyz)/2 − dz² is −0.42, with z along the axis of Vzz. These counts move charge from anions to cations, so they compare only between sites with like neighbours, and to about 0.03 electron. A positive imbalance makes Vzz more positive, but uneven p orbitals, which aren't counted, often outweigh it."]}, "run_times": {"this_property": ["r²SCAN+rVV10 single point with electric field gradients (20 atoms, 72 k-points, spin-polarised): 1.8 min on 16 vCPUs (Intel Xeon).", "r²SCAN+rVV10 single point (20 atoms, 72 k-points, spin-polarised): 97 s on 16 vCPUs (Intel Xeon).", "Together these used 54 vCPU-minutes."]}}